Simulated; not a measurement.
{"formula": "TaNiP", "space_group": "Pnma", "property": "surface energy and work function", "of": {"face": "(1 0 0)", "termination": "Ta, with Ni at 0.79 Å beneath it as cut"}, "method": {"name": "r²SCAN on a slab", "program": "dft", "known_error": "In our r²SCAN tests, work functions were 0.2 eV too low on average and up to 0.7 (37 faces of 16 crystals), and five elements' mean surface energies within 21% of measurement; compounds' are untested."}, "notes": ["The slab has no spin, so any moment that Ni would take up at the face is left out.", "The surface stress is rough: in our test on one face of a metal, it went from 0.8 to 1.9 N/m with the mesh and the thickness.", "The cut breaks 23.9 Ta–Ni (2.78 to 2.80 Å), 15.9 Ta–P (2.59 Å), 15.9 Ta–Ta (2.95 to 3.27 Å), 8.0 Ni–Ni (2.74 Å) and 8.0 Ni–P (2.26 Å) bonds per nm², for the two new faces together.", "The slab is bare and stoichiometric. A learned potential (PET-OMat) chose its cut and starting positions, from which r²SCAN relaxed it. A reconstruction may have been missed, and no other thickness was tried.", "The values leave out spin–orbit coupling."], "values": {"surface_energy_J_per_m2": 2.47, "work_function_eV": 3.77, "tensile_surface_stress_averaged_over_directions_N_per_m": -1.3, "outer_atoms_move_out_from_slab_middle_A": {"Ta": -0.46}}, "structure": {"cell": {"a": 6.085, "b": 3.559, "c": 7.059}, "sites": [["Ta", "4c", 0.021, 0.25, 0.1656], ["Ni", "4c", 0.1512, 0.25, 0.5698], ["P", "4c", 0.2841, 0.25, 0.8777]], "relaxed_in": "r²SCAN", "starting_structure": "a calculated one from the Materials Project", "slab": {"atoms": 24, "thickness_A": 12.2, "surface_cell": {"a": 3.56, "b": 7.06, "gamma": 90.0}}}, "ground_state": {"method": "r²SCAN", "program": "dft", "energy_above_hull_meV_per_atom": 0, "magnetic_order": "none"}, "run_times": {"this_property": ["The learned potential PET-OMat, first guess at the structure, which DFT may not use (12 atoms): 9 s on 4 vCPUs (AMD EPYC).", "The learned potential PET-OMat, screening and relaxations of candidate slabs, 3 runs (at most 112 atoms): from 44 s (1 face) to 3.2 min (14 faces) on 16 vCPUs (AMD EPYC), summing to 4.9 min.", "r²SCAN relaxation in a fixed cell, 4 runs (cell with vacuum): from 24 s (24 atoms, 66 k-points, 6 steps) to 2.0 min (60 atoms, 24 k-points, 7 steps) on 16 vCPUs (AMD EPYC), summing to 3.3 min.", "r²SCAN single point, 7 runs: from 16 s (12 atoms, 1,440 k-points) to 82 s (60 atoms, 48 k-points, cell with vacuum) on 16 vCPUs (AMD EPYC), summing to 3.8 min.", "Together these used 3.2 vCPU-hours.", "These runs were for 4 cuts of its faces together."]}}